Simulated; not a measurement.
{"formula": "NaCuMgF6", "space_group": "P312", "property": "altermagnetism and spin splitting", "method": {"name": "r²SCAN", "program": "dft", "known_error": "Its classing of a given order agreed with a second analysis for all 137 antiferromagnets in our tests, so it is as sure as the calculated order and structure."}, "notes": ["In the calculated order, spins are opposed in all of the Cu–Cu pairs at 4.86 Å and in none at 5.11 Å. The real crystal's pattern can be another.", "The remaining notes are on the crystal's structure and ground state.", "r²SCAN can choose the wrong magnetic order, or give one to a crystal that really has none."], "caution": "The crystal's structure or ground state is in some doubt; see the notes after the results.", "values": {"is_altermagnet": false, "largest_spin_moment_within_a_sphere_μB": 1.22}, "structure": {"cell": {"a": 5.11, "c": 4.858}, "sites": [["Na", "1a", 0, 0, 0], ["Cu", "1d", "1/3", "2/3", 0.5], ["Mg", "1f", "2/3", "1/3", 0.5], ["F", "6l", 0.0133, 0.3692, 0.2853]], "relaxed_in": "r²SCAN", "starting_structure": "a calculated one from the Alexandria database"}, "ground_state": {"method": "r²SCAN", "program": "dft", "energy_above_hull_meV_per_atom": 0, "magnetic_order": "antiferromagnetic"}, "notes_on_the_results": {"notes": ["It isn't an altermagnet, since a translation takes one spin's atoms to the other's, which makes the two spins' bands the same at every k-point. None of the orders that were searched is one.", "The remaining notes are on the crystal's structure and ground state.", "Without a U, the gap in r²SCAN of a compound with moments on an open d shell can be several times too narrow."]}}